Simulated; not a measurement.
{"formula": "Li3Fe(BO3)2", "space_group": "P-1", "property": "refractive index and optical absorption", "method": {"name": "r²SCAN+U by independent particles, moved to HSE06's gap, without excitons, local fields, phonons or spin–orbit coupling", "program": "dft", "known_error": "We have no test on magnets, and in our tests on 54 other crystals with direct gaps over 1.2 eV, it missed the refractive index measured below the gap by 3% on average."}, "notes": ["In a magnet one shift for all transitions is crude, and those within an ion's own shell, which colour many such crystals, are missing.", "The onsets share the error of HSE06's gap. In our tests on 44 magnetic insulators of 3d metals, HSE06 missed the measured gap, mostly an edge of absorption, by 0.7 eV on average, and was usually too wide.", "The remaining notes are on the crystal's structure and ground state.", "In our tests on oxides, the gap in r²SCAN with a U missed measured ones by 0.5 eV on average, and was about as often too wide as too narrow.", "r²SCAN+U can choose the wrong magnetic order, or give one to a crystal that really has none."], "caution": "The crystal's structure or ground state is in some doubt; see the notes after the results.", "structure": {"cell": {"a": 4.983, "b": 6.218, "c": 7.898, "alpha": 75.09, "beta": 89.48, "gamma": 89.63}, "sites": [["Li", "2i", 0.1684, 0.2587, 0.3894], ["Li", "2i", 0.1764, 0.9655, 0.7393], ["Li", "2i", 0.3223, 0.0973, 0.0736], ["Fe", "2i", 0.3511, 0.4476, 0.7312], ["B", "2i", 0.1642, 0.6773, 0.0865], ["B", "2i", 0.3363, 0.8312, 0.4277], ["O", "2i", 0.115, 0.3211, 0.9117], ["O", "2i", 0.2034, 0.9913, 0.3129], ["O", "2i", 0.2192, 0.7206, 0.5878], ["O", "2i", 0.2889, 0.5155, 0.2187], ["O", "2i", 0.3044, 0.8305, 0.968], ["O", "2i", 0.3953, 0.2262, 0.6006]], "relaxed_in": "r²SCAN+U (U = 2.5 eV on Fe)", "starting_structure": "a calculated one from the Alexandria database"}, "values": {"refractive_index_at_long_wavelengths": 1.7, "electronic_permittivity": 2.9, "refractive_index_at_589_nm": 1.73, "refractive_index_at_589_nm_by_polarisation": {"at 38° from c": 1.65, "at 50° from b": 1.76, "at 22° from a": 1.79}, "birefringence_at_long_wavelengths": 0.129, "birefringence_at_589_nm": 0.146, "abbe_number": 29, "onset_of_direct_absorption_at_1_per_μm_eV": 4.23, "onset_above_band_gap_eV": 0.05, "onset_of_direct_absorption_at_10_per_μm_eV": 4.59, "direct_absorption_at_589_nm_per_μm": 0, "efficiency_of_an_ideal_solar_cell_0.5_μm_thick_by_direct_absorption_percent": 0.0}, "ground_state": {"method": "r²SCAN+U", "program": "dft", "energy_above_hull_meV_per_atom": 30, "magnetic_order": "antiferromagnetic"}, "notes_on_the_results": {"notes": ["Every transition is moved up by 1.18 eV, which makes the least direct gap 4.18 eV, as in HSE06. That is also its band gap.", "The transition across r²SCAN+U's least direct gap is forbidden or nearly so: its Kane energy 2|p|²/m is under 0.01 eV. No transition at that point up to 3.0 eV higher has a mean Kane energy of 1 eV.", "Some polarisation reaches 1 per μm at 4.20 eV, and at 4.30 eV all of them do, a spread of 0.10 eV. The first polarisation lies at 47° from a and the last at 25° from b, 74° apart.", "Up to 11 eV, the mean ε₂, smoothed by 0.1 eV, has peaks of 1.8 at 5.4 eV and 1.5 at 6.6 eV.", "The remaining notes are on the crystal's structure and ground state.", "Another structure of this formula, one from the Materials Project in space group P2_1/c, lies 20 meV per atom below the crystal."]}, "run_times": {"this_property": ["HSE06 single point with band energies (48 atoms, 3×3×3 k-mesh, bands at 8 k-points, spin-polarised): 1.7 min on 32 vCPUs (Intel Xeon).", "r²SCAN+U single point with independent-particle optics (48 atoms, 90 k-points, 270 bands, k·p interpolation between the k-points, spin-polarised): 1.7 min on 16 vCPUs (AMD EPYC).", "r²SCAN+U single point with independent-particle optics (48 atoms, 90 k-points, 1 k-point for the optics, 87 empty bands, spin-polarised): 40 s on 16 vCPUs (AMD EPYC).", "Together these used 91 vCPU-minutes."]}}